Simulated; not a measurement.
{"formula": "Cs4U(SCN)8", "space_group": "P4/n", "property": "relaxed structure and formation energy", "method": {"name": "r²SCAN+rVV10", "program": "dft", "known_error": "On compounds of Pa to Cm in our tests, with or without rVV10, it missed over 50 measured formation enthalpies by 0.07 to 0.08 eV per atom and 147 volumes by 2.2% on average. Its competing phases and elements may have used any of our builds. Put on one zero, their energies agreed within 0.13 meV per atom in nine of ten, but about one magnetic run in fifty ended in another state."}, "notes": ["The values with spin–orbit coupling rest on a further run, with no atom moved and the spins started along c. All the others leave it out. With Pa to Cm we haven't tested the coupling's effect on the formation energy against measurement, and it can differ much between functionals and between programs.", "The hull is built from a list of measured and predicted phases of these elements, in the same method. Most of those were relaxed by a learned potential and then loosely by DFT, which in a few left the potential's cell as it was.", "In our tests the cohesive energies of Th to Cm missed by up to 1 eV per atom.", "A label such as C1 counts that element's sites, in the structure's order.", "Our list of phases has no other structure of this formula, so none was compared.", "A partly filled 5f shell has several states in r²SCAN, and a calculation can end in one that is up to 0.1 eV per atom above the lowest, with another gap and another ranking of the magnetic orders.", "The moments on uranium are the spins alone, without the orbital moment, which opposes the spin and is usually as large or larger. The real moments on uranium, and their order, may be quite different, or they may vanish.", "Uranium has no stable isotope, so this crystal is radioactive.", "With spin–orbit coupling a gap in r²SCAN+rVV10 is usually too narrow, so it needn't be nearer the real one than the gap without.", "r²SCAN+rVV10 can choose the wrong magnetic order, or give one to a crystal that really has none."], "caution": "Some of these results are doubtful; see the notes after them.", "structure": {"origin_choice": 2, "cell": {"a": 11.642, "c": 11.269}, "sites": [["Cs", "8g", 0.0899, 0.6082, 0.2454], ["U", "2c", 0.25, 0.25, 0.3064], ["C", "8g", 0.0013, 0.3478, 0.1407], ["C", "8g", 0.0213, 0.1687, 0.4986], ["N", "8g", 0.0841, 0.1983, 0.4223], ["N", "8g", 0.086, 0.3207, 0.1909], ["S", "8g", 0.067, 0.8757, 0.4015], ["S", "8g", 0.117, 0.6161, 0.9245]], "relaxed_in": "r²SCAN+rVV10", "before_relaxation": {"source": "a calculated one from the Open Quantum Materials Database", "space_group": "P4/n", "origin_choice": 2, "cell": {"a": 11.904, "c": 11.137}, "sites": [["Cs", "8g", 0.0841, 0.6082, 0.247], ["U", "2c", 0.25, 0.25, 0.3076], ["C", "8g", 0.007, 0.3424, 0.14], ["C", "8g", 0.0246, 0.1693, 0.5021], ["N", "8g", 0.0881, 0.1981, 0.4252], ["N", "8g", 0.0922, 0.321, 0.1913], ["S", "8g", 0.0636, 0.8725, 0.3975], ["S", "8g", 0.1109, 0.6287, 0.9252]]}}, "values": {"formation_energy_eV_per_atom": -0.425, "energy_above_hull_meV_per_atom": 139, "cohesive_energy_eV_per_atom": 5.04, "band_gap_eV": 1.01, "gap_is_direct": false, "least_direct_gap_eV": 1.02, "density_g_per_cm3": 2.68, "volume_Å3_per_atom": 26.33, "magnetic_order": "ferromagnetic", "kind_of_order_is_decided_in_this_method": false, "net_moment_μB_per_formula_unit": 2.0, "formation_energy_with_spin_orbit_eV_per_atom": -0.426, "band_gap_with_spin_orbit_eV": 0.86, "dimensions_of_bonding": 3, "is_polar": false, "nearest_neighbours_Å": {"C–N": 1.18, "C–S": 1.61, "U–N": 2.41, "Cs–N": 3.25}, "neighbours": {"Cs": "3 N (1 at 3.25, 1 at 3.40 and 1 at 3.56 Å), 5 C (3 at 3.36 to 3.47 and 2 at 4.09 to 4.29 Å) and 8 S at 3.59 to 4.37 Å [1 more C at 4.51 Å]", "U": "8 N (4 at 2.41 and 4 at 2.45 Å) [UN₈ square antiprism]", "C1": "1 N at 1.18 Å, 1 S at 1.62 Å (N–C–S 178°) and 2 Cs at 3.41 and 3.47 Å", "C2": "1 N at 1.18 Å, 1 S at 1.61 Å (N–C–S 177°) and 2 Cs at 3.36 and 4.09 Å", "N1 and N2": "1 C at 1.18 Å, 1 U at 2.41 to 2.45 Å and 1 Cs at 3.25 to 3.40 Å", "S1 and S2": "1 C at 1.61 to 1.62 Å and 4 Cs at 3.59 to 4.37 Å"}, "lowest_mixture_of_other_formulas": [{"formula": "N2", "space_group": "P4_2/mnm", "share_of_atoms": 0.276, "formation_energy_eV_per_atom": -0.047, "structure_is_from": "the Materials Project"}, {"formula": "C", "share_of_atoms": 0.276}, {"formula": "Cs2US4", "space_group": "I4/mmm", "share_of_atoms": 0.241, "formation_energy_eV_per_atom": -1.529, "structure_is_from": "Alexandria"}, {"formula": "Cs2S5", "space_group": "P2_12_12_1", "share_of_atoms": 0.121, "formation_energy_eV_per_atom": -0.779, "structure_is_from": "the Materials Project"}, {"formula": "Cs2S3", "space_group": "Cmc2_1", "share_of_atoms": 0.086, "formation_energy_eV_per_atom": -1.021, "structure_is_from": "the Materials Project"}], "energy_above_that_mixture_meV_per_atom": 139}, "notes_on_the_results": {"notes": ["DFT reaches this structure both by itself and after a learned potential has taken the relaxation's first steps. No distortion of lower symmetry was looked for, except any that an order of spins or orbitals brings, so the crystal may be unstable against one.", "The formation energy is relative to bcc Cs, α-U, graphite, N₂ molecules and orthorhombic S₈.", "The magnetic order is undecided, since the lowest states are too close to rank with confidence. The spins lie 9.3 Å or more apart and hardly couple, so they would be paramagnetic at all but the lowest temperatures.", "The band gap is indirect, from a point near k = (0.5, 0.5, 0.13) to Z. Both edges of the gap belong to the majority spin. The least direct gap within one spin lies at Z. r²SCAN puts the filled 5f levels of uranium too high and the empty ones too low, so the real gap may be much wider than r²SCAN's. Here k is in the reciprocal axes of the conventional cell.", "Its band edges weren't searched for again with spin–orbit coupling, so its gap with that may be too wide."]}, "run_times": {"relaxation_and_ground_state": ["The learned potential PET-OMat, first guess at the structure, which DFT may not use (58 atoms): 16 s on 4 vCPUs (AMD EPYC).", "r²SCAN+rVV10 single point, 12 runs: from 14 s (58 atoms, 8 k-points, light settings) to 96 s (58 atoms, 36 k-points, spin-polarised) on 16 vCPUs (AMD EPYC), summing to 8.7 min.", "r²SCAN+rVV10 relaxation, 2 runs (58 atoms, spin-polarised): 6.1 min (4 k-points, 6 steps) and 19 min (3×3×3 k-mesh, 11 steps) on 16 vCPUs (AMD EPYC).", "r²SCAN+rVV10 single point with band energies, 4 runs (58 atoms, spin-polarised): from 51 s (4 k-points, bands at 15 k-points) to 87 s (36 k-points, bands at 15 k-points) on 16 vCPUs (AMD EPYC), summing to 4.8 min.", "r²SCAN+rVV10+SOC single point with band energies (58 atoms, 4 k-points, bands at 15 k-points): 1.9 min on 16 vCPUs (AMD EPYC).", "Together these used 11 vCPU-hours."]}}